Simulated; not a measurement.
{"formula": "Zn4SeS3", "space_group": "P-43m", "property": "a dopant's or impurity's charge states, levels and formation energy", "of": {"defect": "interstitial Si"}, "series": ["Guests between the atoms in Zn4SeS3 (P-43m)", "Si between the atoms in different crystals"], "results": {"r²SCAN": {"method": {"name": "r²SCAN supercell at one k-point, searched from several starting structures in PBEsol, corrected for its size, and set against HSE06's band edges, with the energies of the states that are stable or nearly so from a larger supercell of 96 atoms", "program": "VASP 6.6.1 for the supercells and the alignment of the band edges, and our DFT code for the host's permittivities, gap in HSE06 and competing phases, with our own scripts for the search, the relaxations and the size correction", "known_error": "As it's run here, against 10 measured levels of interstitials (all in Si or Ge), this method was 0.08 eV off on average, or 7% of the gap (18% at worst), where guessing mid-gap is 27% off. Any that it didn't find in the gap (2) count as at its edge. That passed our mark. The tests of the method as it's run here weren't blind: the calculation, and our rules for which values count, were refined after results on those cases had been seen, though nothing was fitted to them. Formation energies were checked only for 8 interstitial 3d metals in Si, and were 0.43 eV (16%) from measured ones on average, and mostly too low.", "formation_energies": "They are VASP's, all raised by 0.01 eV, which is our DFT code's difference from it on single points at a charge of 0, each with its own elements. That is because VASP's PAW files here are lighter."}, "values": {"host_band_gap_in_HSE06_eV": 3.03, "stable_charges": [4, 2, 1, 0, -1, -2], "transition_levels": [{"charges": "+4/+2", "above_valence_band_eV": 1.0, "below_conduction_band_eV": 2.04}, {"charges": "+2/+1", "above_valence_band_eV": 1.38, "below_conduction_band_eV": 1.65}, {"charges": "+1/0", "above_valence_band_eV": 1.5, "below_conduction_band_eV": 1.53}, {"charges": "0/-1", "above_valence_band_eV": 2.72, "below_conduction_band_eV": 0.32}, {"charges": "-1/-2", "above_valence_band_eV": 2.83, "below_conduction_band_eV": 0.2}], "formation_energy_with_fermi_level_at_valence_band_top_eV": {"+4": -0.61, "+3": 0.95, "+2": 1.39, "+1": 2.77, "0": 4.27, "-1": 6.99, "-2": 9.82}, "formation_energy_with_fermi_level_in_mid_gap_eV": 4.27, "growth_for_these_energies": {"favours_the_defect": "most", "chemical_potentials_from_elements_at_0_K_eV": {"Si": 0.0}, "in_equilibrium_with": ["elemental Si"]}, "unpaired_electrons": {"+4": 0, "+2": 0, "+1": 1, "0": 0, "-1": 1, "-2": 0}, "capture_of_a_carrier": {"charge_before": 1, "captures": "electron", "zero_phonon_line_eV": 1.53, "relaxation_energy_eV": 0.46, "mean_phonon_energy_meV": 39, "huang_rhys_factor": 11.7, "classical_barrier_to_nonradiative_capture_eV": 0.63, "emission_peak_if_radiative_eV": 1.07, "emission_width_at_300_K_eV": 0.4}}, "bader_charges": {"method": "Bader's partition of r²SCAN's density in our DFT code, on VASP's structures and spins, in units of e. They are usually much smaller than formal charges.", "by_the_cell's_charge": {"+4": {"guest": 2.59, "nearest_neighbours": [{"element": "Se", "count": 1, "mean_charge": -0.97, "in_the_perfect_crystal": -0.84}, {"element": "S", "count": 3, "mean_charge": -1.15, "in_the_perfect_crystal": -0.97}]}, "+2": {"guest": 0.92, "nearest_neighbours": [{"element": "Zn", "count": 3, "mean_charge": 0.92, "in_the_perfect_crystal": 0.93}, {"element": "Se", "count": 2, "mean_charge": -0.78, "in_the_perfect_crystal": -0.84}, {"element": "S", "count": 3, "mean_charge": -0.98, "in_the_perfect_crystal": -0.97}]}, "+1": {"guest": 0.92, "nearest_neighbours": [{"element": "Zn", "count": 2, "mean_charge": 0.77, "in_the_perfect_crystal": 0.93}, {"element": "S", "count": 1, "mean_charge": -1.24, "in_the_perfect_crystal": -0.97}]}, "0": {"guest": 0.75, "nearest_neighbours": [{"element": "Zn", "count": 2, "mean_charge": 0.67, "in_the_perfect_crystal": 0.93}, {"element": "S", "count": 1, "mean_charge": -1.29, "in_the_perfect_crystal": -0.97}]}, "−1": {"guest": 0.39, "nearest_neighbours": [{"element": "Zn", "count": 3, "mean_charge": 0.69, "in_the_perfect_crystal": 0.94}, {"element": "S", "count": 1, "mean_charge": -1.27, "in_the_perfect_crystal": -0.97}]}, "−2": {"guest": 0.26, "nearest_neighbours": [{"element": "Zn", "count": 3, "mean_charge": 0.59, "in_the_perfect_crystal": 0.93}, {"element": "S", "count": 1, "mean_charge": -1.22, "in_the_perfect_crystal": -0.97}]}}}, "second_code": {"method": "Our DFT code repeated the stable states in r²SCAN as single points on VASP's structures and spins, with its own PAW files and its own energies of the elements. It then searched each for a lower electronic state, with the spin free and the atoms held. The structures, the band edges, any change in a larger supercell and any hydrogen-like estimate are taken from the first calculation, so those aren't checked.", "levels_above_valence_band": {"(+4/+2)": {"VASP_eV": 1.0, "dft_eV": 1.01, "difference_as_percent_of_the_gap": 0.5}, "(+2/+1)": {"VASP_eV": 1.38, "dft_eV": 1.42, "difference_as_percent_of_the_gap": 1.3}, "(+1/0)": {"VASP_eV": 1.5, "dft_eV": 1.5, "difference_as_percent_of_the_gap": 0.0}, "(0/−1)": {"VASP_eV": 2.72, "dft_eV": 2.71, "difference_as_percent_of_the_gap": -0.2}, "(−1/−2)": {"VASP_eV": 2.83, "dft_eV": 2.82, "difference_as_percent_of_the_gap": -0.5}}, "formation_energy_from_the_elements_in_mid_gap": {"VASP_eV": 4.26, "dft_eV": 4.27, "difference_as_percent": 0.2}, "search_by_charge": {"+4": "It found no state more than 0.05 eV lower.", "+2": "It found no state more than 0.05 eV lower.", "+1": "It found no state more than 0.05 eV lower.", "0": "It found no state more than 0.05 eV lower.", "−1": "It found no state more than 0.05 eV lower.", "−2": "It found no state more than 0.05 eV lower."}}, "g0w0": {"method": "Our DFT code ran G₀W₀ from r²SCAN, without spin–orbit coupling, on the host's own cell, with a k-mesh of 3×3×3, and on the defect's closed shells, with the supercell's 48 sites and one k-point. A closed shell's quasiparticle gives the level with the atoms held, and our own code corrects that for the cell's size, taking its charge as a point. VASP's energy of the relaxation that follows is added where an electron leaves, and subtracted where one arrives. A level that takes several electrons at once is the mean of its steps. These levels weren't converged in the cell's size or checked against measurements, and a d or f level can depend strongly on the functional from which G₀W₀ starts.", "host's_gap_eV": 3.4, "levels": {"(+4/+2)": {"r²SCAN's_level_as_percent_of_HSE06's_gap": 33, "G₀W₀'s_level_above_its_valence_band_eV": 1.16, "as_percent_of_its_gap": 34, "steps": [{"from_charge": 4, "to_charge": 3, "G₀W₀'s_level_with_the_atoms_held_eV": 2.53, "r²SCAN's_relaxation_energy_eV": 0.66}, {"from_charge": 2, "to_charge": 3, "G₀W₀'s_level_with_the_atoms_held_eV": -0.48, "r²SCAN's_relaxation_energy_eV": 0.98, "change_in_a_larger_supercell_eV": -0.06, "doubt": "The guest has a host atom's site at a charge of +3 but not at +2, so this relaxation energy includes that rearrangement."}]}, "(+2/+1)": {"r²SCAN's_level_as_percent_of_HSE06's_gap": 46, "G₀W₀'s_level_above_its_valence_band_eV": 1.68, "as_percent_of_its_gap": 49, "steps": [{"from_charge": 2, "to_charge": 1, "G₀W₀'s_level_with_the_atoms_held_eV": 2.99, "r²SCAN's_relaxation_energy_eV": 1.34, "doubt": "Relaxed from its copy nearest the initial structure, the final state lies 0.05 eV higher in this supercell, so the relaxation energy is unsure by at least that difference.", "change_in_a_larger_supercell_eV": 0.04}]}, "(+1/0)": {"r²SCAN's_level_as_percent_of_HSE06's_gap": 50, "G₀W₀'s_level_above_its_valence_band_eV": 1.7, "as_percent_of_its_gap": 50, "steps": [{"from_charge": 0, "to_charge": 1, "G₀W₀'s_level_with_the_atoms_held_eV": 1.25, "r²SCAN's_relaxation_energy_eV": 0.41, "change_in_a_larger_supercell_eV": 0.04}]}, "(0/−1)": {"r²SCAN's_level_as_percent_of_HSE06's_gap": 90, "G₀W₀'s_level_above_its_valence_band_eV": 3.09, "as_percent_of_its_gap": 91, "steps": [{"from_charge": 0, "to_charge": -1, "G₀W₀'s_level_with_the_atoms_held_eV": 3.4, "r²SCAN's_relaxation_energy_eV": 0.28, "change_in_a_larger_supercell_eV": -0.04}]}, "(−1/−2)": {"r²SCAN's_level_as_percent_of_HSE06's_gap": 93, "G₀W₀'s_level_above_its_valence_band_eV": 3.11, "as_percent_of_its_gap": 91, "steps": [{"from_charge": -2, "to_charge": -1, "G₀W₀'s_level_with_the_atoms_held_eV": 2.51, "r²SCAN's_relaxation_energy_eV": 0.67, "change_in_a_larger_supercell_eV": -0.08}]}}}}, "HSE06": {"method": {"name": "HSE06 supercell at one k-point, with the atoms relaxed from where r²SCAN left them after a search in PBEsol, and corrected for its size, with r²SCAN's changes of energy in a larger supercell of 96 atoms", "program": "Our DFT code, after the semilocal runs in VASP 6.6.1, with our own scripts for the search, the relaxations and the size correction", "known_error": "As it's run here, against 9 measured levels of interstitials (all in Si or Ge), this method was 0.13 eV off on average, or 12% of the gap (28% at worst), where guessing mid-gap is 26% off. Any that it didn't find in the gap (2) count as at its edge. That missed our pass mark, since it lacked over a fifth of the levels. It gave no value for 1 more. The tests of the method as it's run here weren't blind: the calculation, and our rules for which values count, were refined after results on those cases had been seen, though nothing was fitted to them."}, "values": {"host_band_gap_eV": 3.03, "stable_charges": [4, 2, 0, -1, -2], "transition_levels": [{"charges": "+4/+2", "above_valence_band_eV": 1.01, "below_conduction_band_eV": 2.02}, {"charges": "+2/0", "above_valence_band_eV": 1.6, "below_conduction_band_eV": 1.43}, {"charges": "0/-1", "above_valence_band_eV": 2.8, "below_conduction_band_eV": 0.23}, {"charges": "-1/-2", "above_valence_band_eV": 2.86, "below_conduction_band_eV": 0.18}]}, "second_code": {"method": "For a random sample, VASP repeated this study in HSE06 with its own PAW files, from the same structures of r²SCAN's, which it relaxed. It shares the host's gap, the step from the supercell's k-point to the valence-band top, the permittivity and r²SCAN's changes in a larger supercell. It tried only the spins that r²SCAN had, and made no search for a lower state.", "levels_above_valence_band": {"(+4/+2)": {"dft_eV": 1.01, "VASP_eV": 1.02, "difference_as_percent_of_the_gap": 0.3}, "(+2/0)": {"dft_eV": 1.6, "VASP_eV": 1.6, "difference_as_percent_of_the_gap": -0.1}, "(0/−1)": {"dft_eV": 2.8, "VASP_eV": 2.81, "difference_as_percent_of_the_gap": 0.4}, "(−1/−2)": {"dft_eV": 2.86, "VASP_eV": 2.88, "difference_as_percent_of_the_gap": 0.6}}, "formation_energy_from_the_elements_in_mid_gap": {"dft_eV": 4.33, "VASP_eV": 4.31, "difference_as_percent": -0.4}}}, "DD-RSH-CAM": {"method": {"name": "DD-RSH-CAM supercell at one k-point, with the atoms relaxed from where r²SCAN left them after a search in PBEsol, and corrected for its size, with r²SCAN's changes of energy in a larger supercell of 96 atoms", "program": "Our DFT code, after the semilocal runs in VASP 6.6.1, with our own scripts for the search, the relaxations and the size correction", "known_error": "As it's run here, against 9 measured levels of interstitials (all in Si or Ge), this method was 0.23 eV off on average, or 20% of the gap (54% at worst), and mostly too high, where guessing mid-gap is 26% off. Any that it didn't find in the gap (2) count as at its edge. That missed our pass mark, since it lacked over a fifth of the levels. It gave no value for 1 more. The tests of the method as it's run here weren't blind: the calculation, and our rules for which values count, were refined after results on those cases had been seen, though nothing was fitted to them."}, "values": {"host_band_gap_eV": 3.71, "stable_charges": [4, 2, 0, -1, -2], "transition_levels": [{"charges": "+4/+2", "above_valence_band_eV": 1.41, "below_conduction_band_eV": 2.3}, {"charges": "+2/0", "above_valence_band_eV": 2.11, "below_conduction_band_eV": 1.6}, {"charges": "0/-1", "above_valence_band_eV": 3.16, "below_conduction_band_eV": 0.55}, {"charges": "-1/-2", "above_valence_band_eV": 3.29, "below_conduction_band_eV": 0.42}]}, "second_code": {"method": "For a random sample, VASP repeated this study in DD-RSH-CAM with its own PAW files, from the same structures of r²SCAN's, which it relaxed. It shares the host's gap, the step from the supercell's k-point to the valence-band top, the permittivity and r²SCAN's changes in a larger supercell. It tried only the spins that r²SCAN had, and made no search for a lower state."}}}, "agreement": "The functionals r²SCAN, HSE06 and DD-RSH-CAM agree that this defect can turn positive (a donor level) or negative (an acceptor level), but not on its charges: in r²SCAN it is stable at a charge of +4, +2, +1, 0, −1 and −2; in HSE06 and DD-RSH-CAM at +4, +2, 0, −1 and −2. A level counts here however deep it is, and needn't dope the crystal. Of the levels that can be compared, (0/−1) differs most: r²SCAN, HSE06 and DD-RSH-CAM put it 90%, 92% and 85% of the way up their gaps, and differ by 7% of the gap. These results aren't independent: the hybrids start from r²SCAN's structures and spins, or from each other's, and try no other charge, and r²SCAN takes HSE06's band edges.", "formation_energy_from_the_elements_in_mid_gap": {"about": "The guest comes from its element at 0 K, and any atom that it replaces returns to its own, so no compound limits their chemical potentials. The Fermi level is in the middle of HSE06's gap, and each method has its own lowest charge there. The elements have r²SCAN's structures and magnetic orders in each method, but for weak moments and moves worth under 0.05 eV, and any change that r²SCAN found in a larger supercell is added in each. Unless it's noted otherwise, the r²SCAN and rev-vdW-DF2 values are VASP's, shifted by our DFT code's difference from it on single points in r²SCAN. The HSE06 value comes from the same code and supercells as its levels, with no dispersion forces. The rev-vdW-DF2 value comes from single points in VASP on r²SCAN's structures and spins, at each charge within 0.5 eV of the lowest in r²SCAN. HSE06's and rev-vdW-DF2's formation energies haven't been checked against measurements. The charge in mid-gap is 0 in r²SCAN, +2 in HSE06, +2 in rev-vdW-DF2.", "r²SCAN": {"program": "VASP, shifted towards our DFT code", "charge": 0, "energy_eV": 4.27}, "HSE06": {"program": "our DFT code", "charge": 2, "energy_eV": 4.33, "by_charge_with_fermi_level_at_valence_band_top_eV": {"+4": -0.74, "+2": 1.29, "0": 4.49, "−1": 7.29, "−2": 10.15}}, "rev-vdW-DF2": {"program": "VASP, shifted towards our DFT code", "charge": 2, "energy_eV": 3.96}, "agreement": {"on_the_sign": "they agree", "spread_eV": 0.37, "spread_as_percent_of_the_mean_size": 9}}, "explaining_quantities": {"about": "These are for the first supercell, and the charges that came out stable, except those whose energy is only an estimate. Each functional relaxes from the last one's structure, and stops once it's predicted to gain under 8 meV more (16 in r²SCAN, after its first step), so distances may be a few hundredths of an Å off its own minimum, or still the last one's. One k-point can split bonds that should be equal, by as much as 6% for a soft centre in a narrow gap, and so a splitting of that size doesn't show a real distortion. A guest's move off its site may be false too. Orbitals are Kohn–Sham ones at the supercell's one k-point, which misses the band edges, and count from that functional's own valence-band top with no correction for the cell's charge, so they aren't transition levels. The nearest atoms needn't all be bonded.", "host_band_edges_on_r²SCAN's_structure_with_the_mean_potentials_aligned": {"r²SCAN": {"valence_band_top_eV": 0.0, "conduction_band_bottom_eV": 2.4}, "HSE06": {"valence_band_top_eV": -0.42, "conduction_band_bottom_eV": 2.62}}, "host_static_permittivity_in_r²SCAN_principal_values": [8.8, 8.8, 8.8], "r²SCAN": {"moments_and_shares": "within VASP's atomic spheres", "by_charge": {"+4": {"nearest_atoms_Å": {"S": [2.16, 2.18, 2.18], "Se": [2.26]}, "largest_move_of_a_host_atom_Å": 2.81, "the_cell's_moment_μB": 0, "highest_filled_orbital": {"eV": -0.58, "percent_on_the_guest": 0}, "lowest_empty_orbital": {"eV": 2.75, "percent_on_the_guest": 13}}, "+2": {"nearest_atoms_Å": {"S": [2.27, 2.7], "Zn": [2.6, 2.7, 2.76, 2.77], "Se": [2.72]}, "largest_move_of_a_host_atom_Å": 0.73, "the_cell's_moment_μB": 0, "highest_filled_orbital": {"eV": 0.11, "percent_on_the_guest": 26}, "lowest_empty_orbital": {"eV": 2.64, "percent_on_the_guest": 31}}, "+1": {"nearest_atoms_Å": {"S": [2.01, 3.4], "Zn": [2.37, 2.41]}, "largest_move_of_a_host_atom_Å": 1.09, "the_cell's_moment_μB": 1, "moment_on_the_guest_μB": 0.15, "highest_filled_orbital": {"eV": 0.67, "percent_on_the_guest": 22}, "lowest_empty_orbital": {"eV": 1.41, "percent_on_the_guest": 24}}, "0": {"nearest_atoms_Å": {"S": [2.05], "Zn": [2.28, 2.28, 3.33]}, "largest_move_of_a_host_atom_Å": 1.34, "the_cell's_moment_μB": 0, "highest_filled_orbital": {"eV": 1.14, "percent_on_the_guest": 21}, "lowest_empty_orbital": {"eV": 2.27, "percent_on_the_guest": 47}}, "-1": {"nearest_atoms_Å": {"S": [2.13], "Zn": [2.29, 2.29, 2.58]}, "largest_move_of_a_host_atom_Å": 1.81, "the_cell's_moment_μB": 1, "moment_on_the_guest_μB": 0.19, "highest_filled_orbital": {"eV": 1.49, "percent_on_the_guest": 27}, "lowest_empty_orbital": {"eV": 2.5, "percent_on_the_guest": 26}}, "-2": {"nearest_atoms_Å": {"S": [2.17], "Zn": [2.28, 2.29, 2.32]}, "largest_move_of_a_host_atom_Å": 1.96, "the_cell's_moment_μB": 0, "highest_filled_orbital": {"eV": 1.56, "percent_on_the_guest": 21}, "lowest_empty_orbital": {"eV": 3.72, "percent_on_the_guest": 1}}}}, "HSE06": {"moments_and_shares": "Hirshfeld's and Voronoi's, in our DFT code", "by_charge": {"+4": {"nearest_atoms_Å": {"S": [2.15, 2.17, 2.17], "Se": [2.27]}, "largest_move_of_a_host_atom_Å": 2.81, "the_cell's_moment_μB": 0, "highest_filled_orbital": {"eV": -0.61, "percent_on_the_guest": 0}, "lowest_empty_orbital": {"eV": 3.43, "percent_on_the_guest": 10}}, "+2": {"nearest_atoms_Å": {"S": [2.25, 2.63], "Zn": [2.62, 2.73, 2.77, 2.77], "Se": [2.69]}, "largest_move_of_a_host_atom_Å": 0.72, "the_cell's_moment_μB": 0, "highest_filled_orbital": {"eV": 0.27, "percent_on_the_guest": 26}, "lowest_empty_orbital": {"eV": 3.44, "percent_on_the_guest": 31}}, "0": {"nearest_atoms_Å": {"S": [2.06], "Zn": [2.31, 2.31, 3.34]}, "largest_move_of_a_host_atom_Å": 1.34, "the_cell's_moment_μB": 0, "highest_filled_orbital": {"eV": 1.27, "percent_on_the_guest": 27}, "lowest_empty_orbital": {"eV": 3.0, "percent_on_the_guest": 53}}, "-1": {"nearest_atoms_Å": {"S": [2.14], "Zn": [2.31, 2.32, 2.59]}, "largest_move_of_a_host_atom_Å": 1.82, "the_cell's_moment_μB": 1, "moment_on_the_guest_μB": 0.42, "highest_filled_orbital": {"eV": 1.74, "percent_on_the_guest": 38}, "lowest_empty_orbital": {"eV": 3.19, "percent_on_the_guest": 35}}, "-2": {"nearest_atoms_Å": {"S": [2.18], "Zn": [2.31, 2.31, 2.33]}, "largest_move_of_a_host_atom_Å": 1.97, "the_cell's_moment_μB": 0, "highest_filled_orbital": {"eV": 1.74, "percent_on_the_guest": 30}, "lowest_empty_orbital": {"eV": 4.39, "percent_on_the_guest": 1}}}}, "DD-RSH-CAM": {"moments_and_shares": "Hirshfeld's and Voronoi's, in our DFT code", "by_charge": {"+4": {"nearest_atoms_Å": {"S": [2.13, 2.16, 2.16], "Se": [2.25]}, "largest_move_of_a_host_atom_Å": 2.81, "the_cell's_moment_μB": 0, "highest_filled_orbital": {"eV": -0.61, "percent_on_the_guest": 0}, "lowest_empty_orbital": {"eV": 4.11, "percent_on_the_guest": 10}}, "+2": {"nearest_atoms_Å": {"S": [2.24, 2.6], "Zn": [2.64, 2.75, 2.77, 2.78], "Se": [2.67]}, "largest_move_of_a_host_atom_Å": 0.72, "the_cell's_moment_μB": 0, "highest_filled_orbital": {"eV": 0.44, "percent_on_the_guest": 27}, "lowest_empty_orbital": {"eV": 4.14, "percent_on_the_guest": 30}}, "0": {"nearest_atoms_Å": {"S": [2.06], "Zn": [2.33, 2.34, 3.35]}, "largest_move_of_a_host_atom_Å": 1.35, "the_cell's_moment_μB": 0, "highest_filled_orbital": {"eV": 1.47, "percent_on_the_guest": 30}, "lowest_empty_orbital": {"eV": 3.61, "percent_on_the_guest": 53}}, "-1": {"nearest_atoms_Å": {"S": [2.13], "Zn": [2.33, 2.33, 2.62]}, "largest_move_of_a_host_atom_Å": 1.82, "the_cell's_moment_μB": 1, "moment_on_the_guest_μB": 0.44, "highest_filled_orbital": {"eV": 1.89, "percent_on_the_guest": 40}, "lowest_empty_orbital": {"eV": 3.84, "percent_on_the_guest": 37}}, "-2": {"nearest_atoms_Å": {"S": [2.17], "Zn": [2.32, 2.32, 2.35]}, "largest_move_of_a_host_atom_Å": 1.97, "the_cell's_moment_μB": 0, "highest_filled_orbital": {"eV": 1.95, "percent_on_the_guest": 32}, "lowest_empty_orbital": {"eV": 5.05, "percent_on_the_guest": 1}}}}}, "structure": {"host": {"relaxed_in": "r²SCAN", "relaxed_by": "our DFT code", "cell": {"a": 5.459}, "sites": [["Zn", "4e", 0.2564, 0.2564, 0.2564], ["Se", "1a", 0, 0, 0], ["S", "3c", 0, 0.5, 0.5]], "starting_structure": "an ordered model of a disordered alloy, made by putting other elements into a structure from the Materials Project or the Crystallography Open Database and relaxing it with the learned potential PET-OMat"}, "defect_in_r²SCAN": {"supercell_vectors_Å": [[-5.459, -5.459, 5.459], [-5.459, 5.459, 5.459], [-5.459, 0.0, -10.918]], "the_16_nearest_atoms_from_the_guest_by_charge_Å": {"+4": [["S", -1.24, 1.26, 1.24], ["S", 1.33, 1.22, -1.22], ["S", 1.32, -1.23, 1.23], ["Se", -1.25, -1.32, -1.35], ["Zn", 2.95, -0.05, 0.0], ["Zn", 0.29, 2.55, 2.55], ["Zn", -2.74, 2.68, -0.13], ["Zn", -2.75, -0.08, 2.67], ["Zn", -2.72, -2.81, 0.04], ["Zn", -2.71, 0.1, -2.83], ["Zn", 0.14, -2.79, -2.84], ["Zn", 2.82, 2.87, 0.12], ["Zn", -0.01, -2.93, 2.81], ["Zn", -0.03, 2.81, -2.96], ["Zn", 2.87, 0.17, 2.92], ["Zn", 2.91, -3.02, -0.16]], "+2": [["S", -0.09, 0.16, 2.26], ["Zn", -1.63, 1.71, 1.07], ["Zn", 1.95, -1.72, 0.73], ["S", -2.67, 0.08, -0.39], ["Se", 0.0, -2.69, -0.39], ["Zn", 1.38, 1.45, -1.91], ["Zn", -1.43, -1.3, -1.98], ["S", 2.8, 0.1, -0.41], ["Se", 0.0, 2.86, -0.39], ["S", -0.04, 0.11, -3.22], ["Zn", -1.43, -1.29, 3.64], ["Zn", 1.49, 1.44, 3.6], ["Zn", -4.06, -1.28, 0.96], ["S", -2.72, -2.66, 2.29], ["Zn", -1.41, -4.11, 1.03], ["Zn", 4.17, 1.44, 1.02]], "+1": [["S", 0.24, 1.98, -0.22], ["Zn", -1.57, -0.83, 1.57], ["Zn", 1.61, -0.84, -1.59], ["S", 0.04, -1.92, 2.81], ["S", -2.8, -1.94, -0.03], ["S", 0.0, -1.92, -2.84], ["S", 2.86, -1.93, 0.01], ["Zn", -1.53, 2.71, -1.58], ["Zn", 1.61, 2.71, 1.55], ["Zn", -1.32, -3.19, -1.37], ["Zn", 1.37, -3.18, 1.34], ["Se", -2.66, 0.92, -2.7], ["Se", -2.67, 0.96, 2.69], ["Se", 2.72, 0.91, 2.67], ["Se", 2.74, 0.93, -2.73], ["Zn", -4.11, -0.49, -1.34]], "0": [["S", 0.32, 2.01, -0.27], ["Zn", -1.48, -0.84, 1.52], ["Zn", 1.46, -0.98, -1.46], ["Zn", -1.54, 2.53, -1.53], ["Zn", 1.58, 2.53, 1.6], ["S", -2.79, -2.13, 0.04], ["S", 0.0, -2.11, 2.84], ["S", 2.85, -2.14, 0.04], ["S", -0.01, -2.16, -2.84], ["Se", -2.65, 0.73, -2.66], ["Zn", -1.32, -3.37, -1.31], ["Zn", 1.34, -3.35, 1.37], ["Se", 2.71, 0.71, -2.68], ["Se", 2.7, 0.72, 2.71], ["Se", -2.72, 0.76, 2.78], ["Zn", -4.07, -0.71, -1.28]], "-1": [["S", -2.06, 0.4, -0.37], ["Zn", 1.08, -1.2, -1.62], ["Zn", 1.12, 1.61, 1.18], ["Zn", -1.79, -1.32, 1.3], ["Zn", -2.06, 1.98, -1.98], ["S", 2.54, -2.52, -0.27], ["S", 2.57, 0.31, 2.54], ["Se", -0.21, -2.59, 2.59], ["S", 2.45, 0.24, -2.93], ["S", 2.5, 2.99, -0.15], ["Se", -0.31, 3.07, 2.49], ["S", -3.01, -2.68, -0.21], ["Se", -0.22, -2.56, -3.12], ["S", -3.06, 0.17, 2.64], ["Zn", 3.76, -1.06, 1.07], ["Zn", 1.21, -1.05, 3.84]], "-2": [["S", -0.57, -2.02, 0.55], ["Zn", -1.68, 1.21, -0.98], ["Zn", 0.96, 1.21, 1.68], ["Zn", 1.32, -1.4, -1.29], ["Zn", -2.12, -2.01, 2.09], ["S", 2.35, 2.7, 0.37], ["S", -0.42, 2.71, -2.38], ["Se", 2.66, 0.04, -2.65], ["S", 2.58, -2.82, 0.23], ["S", -0.18, -2.84, -2.57], ["Zn", 0.76, 1.2, -3.68], ["Se", 2.39, -0.15, 3.15], ["Zn", 3.7, 1.2, -0.76], ["Se", -3.14, -0.14, -2.42], ["S", -3.04, 2.68, 0.26], ["S", -0.26, 2.69, 3.06]]}}}, "notes": {"on all the methods": ["Charges from +4 to −2 were calculated, in a supercell of 48 atoms whose images lie 9.5 Å apart. There, at one mean-value k-point, away from Γ, VASP relaxed 253 defect structures with PBEsol, and then, with r²SCAN, the best at each charge that the defect held. A relaxation stops, often at its first step in the second functional, once it is predicted to gain under 4 meV more in the first or 8 meV in the second (16 after its first step), and that gain is counted. One that runs out of steps may have up to 50 meV left. The size correction (after Kumagai and Oba) uses a static permittivity of 8.8. Of the structures in PBEsol, 168 began from random places, at charges of +4, +3, +2, +1, 0, −1 and −2. An earlier best structure at each such charge was also relaxed further in PBEsol, towards a tolerance of 0.2 meV. Where PBEsol left other forms near the best there, the lowest few were relaxed in r²SCAN too. Last, eleven in PBEsol began from the best structure of a nearby charge. That stage, with its finds carried to nearby charges, lowered the first supercell's own state by 0.07 eV at +2. Since the first supercell's size can decide between close structures, two more of them, at charges of −1 and −2, were relaxed in r²SCAN in a larger one too. For the charge −2 such a structure lies 0.11 eV (4% of HSE06's gap) below the earlier choice there, and 0.06 eV above it in the first supercell. It takes that one's place in both cells. A structure that was replaced didn't go on to the hybrids, in which it could be the lower.", "Only its likeliest places and some random ones were calculated, so a lower one may have been missed.", "A guest that takes a host atom's site, and leaves that atom between the others, can count as this defect too, but the search often misses such forms. The values aren't compared with those of the two as separate defects, which may cost less.", "At a charge of +4 it has in effect taken one Zn's site in the first supercell, so the atom without a site is the host's.", "At a charge of −1 and −2 it has in effect taken one S's site in the first supercell, so the atom without a site is the host's.", "Only the nearest neighbours are listed, so longer bonds may be left out.", "Every value leaves out spin–orbit coupling, which in r²SCAN narrows the host's gap by 0.05 eV (2%).", "The host was relaxed with its symmetry kept. On a coarser k-mesh that both codes took, VASP's gap with the supercell's PAW files differs from our DFT code's in HSE06 by −0.020 eV (−0.7%), and in DD-RSH-CAM by −0.018 eV (−0.5%).", "DD-RSH-CAM's share of exact exchange comes from the electronic permittivity in r²SCAN, and wasn't made self-consistent. Fitted to the screening in the random-phase approximation on r²SCAN's bands, its inverse range is 1.28 Å⁻¹.", "The search can still miss a lower structure. In 91 settled defects of a random sample, twelve further random starting structures at each charge that they held lowered the least energy at some Fermi level by over 0.1 eV in 11, in r²SCAN's first supercell. The median of those falls was 0.4 eV (17% of the gap), and the largest 1.9 eV. Counting unstable charges too, 27 of 424 states fell by over 0.1 eV. This record's search had one more round than was tested there, and how often that still misses a structure wasn't measured.", "At a charge of +2, the search's last stage replaced its earlier state, for a gain of under 0.5 eV. That earlier state could still be the lower in a larger supercell or a hybrid.", "To scale any error here, 0.1 eV is 3.3% of this crystal's gap in HSE06. The tests and other runs of ours that the methods' notes cite mostly used earlier builds of the programs."], "on r²SCAN": ["Aligned by the mean electrostatic potential, HSE06's valence-band top lies 0.42 eV below r²SCAN's, and its conduction-band bottom 0.22 eV above r²SCAN's, whose gap is 2.40 eV with the supercell's settings. Unless it is said below, a deep level stays put while those edges move, so its depth changes by that edge's shift.", "With r²SCAN, VASP also relaxed the states that are stable or nearly so in a larger supercell, of 96 atoms whose images lie 13.4 Å apart, and corrected them likewise. That changed their energies by +0.01 eV at +4, 0.00 eV at +3, −0.05 eV at +2, −0.01 eV at +1, +0.02 eV at 0, −0.01 eV at −1 and −0.09 eV at −2. The results include those changes, while the structures and the relaxation that follows a capture are the first cell's. Any other charge takes the change of the nearest one that was repeated, or of that one's earlier structure where the larger cell chose another. Counting from the valence-band top, and with the structures that the larger cell chose, the first cell alone gave (+4/+2) at 1.03 eV; (+2/+1) at 1.34 eV; (+1/0) at 1.46 eV; (0/−1) at 2.75 eV; (−1/−2) at 2.91 eV.", "The level (+4/+2) takes more than one electron at once (negative U), and there the charge +3 lies 0.56 eV higher.", "At a charge of +2, it has 3 S at 2.27 to 2.84 Å, 3 Zn at 2.60 to 2.76 Å and 2 Se at 2.72 to 2.88 Å, and one Zn atom has moved 0.7 Å away from it. At a charge of +1, with one unpaired electron and 70% of the atoms' spin on one Si, one S and two Zn, it has 1 S at 2.01 Å and 2 Zn at 2.37 to 2.41 Å, and one S atom has moved 1.1 Å away from it. At a charge of +4, it has 3 S at 2.17 Å and 1 Se at 2.26 Å, and one Zn atom has moved 2.8 Å away from it. At a charge of 0, it has 1 S at 2.05 Å and 2 Zn at 2.28 Å, and one S atom has moved 1.3 Å away from it. At a charge of −1, with one unpaired electron and 38% of the atoms' spin on one Si, it has 1 S at 2.13 Å and 3 Zn at 2.29 to 2.58 Å, and one S atom has moved 1.8 Å away from it.", "At a charge of +1 the defect can capture an electron from the conduction-band bottom, which frees 1.53 eV. The atoms then move, by 3.4 amu^½ Å in mass-weighted distance, and give 0.46 eV to phonons, so the emission peaks at 1.07 eV. Of that relaxation, 0.12 eV is the correction for the cell's size, mostly for the ions' polarisation beyond it. The motion and its forces are only those within the cell. By the forces that set off that motion, the phonons' mean energy is 39 meV, and so the Huang–Rhys factor is 12. That makes the band 0.32 eV wide at half its height in the cold, and 0.40 eV at 300 K. The two states' parabolas cross 0.63 eV up, which is the classical barrier to capture without light. Any error in HSE06's gap passes into these energies. Stiff modes rule the phonons' mean energy, so the Huang–Rhys factor is a lower bound. In our tests of an earlier version of this method in GaN, emission peaks were 0.15 to 0.9 eV too low, or 4 to 26% of its gap.", "That near the conduction-band bottom, and at so high a charge, (−1/−2) may not lie in the gap at all, given the error of the correction for the cell's size.", "With the Fermi level less than 0.15 eV above the valence-band top its energy is below zero, so it would form until it had pushed the Fermi level back.", "The size correction reaches 3.6 eV in the first supercell, so the energy at a charge of +4 and +3 is less sure. The level (−1/−2) lies inside r²SCAN's own conduction band, and would leave the gap if it moved with that edge to HSE06's. The charges +1 and −1 are stable by 0.06 eV at most, which is within this method's error, so they may not all be stable. Its structure at a charge of −2 isn't described here, and may differ by bonds that are broken or made. HSE06 often makes so wide a gap too narrow, by a few tenths of an eV or, in the widest, by over 2 eV, so levels may lie further from one edge or both than is given, and one just inside the true gap may be missed. The edges' error also passes into the formation energies of charged states, and of those with a shallow or localised carrier.", "The chemical potentials rest on energies at 0 K in r²SCAN, by our DFT code, of the elements, the host and any competing phases, each relaxed within its symmetry and searched for lower magnetic states in small cells. Those phases were picked from lists of known and predicted crystals by earlier calculations and learned potentials' estimates, so one may have been missed. Unmeasured cells that seem to be only the host with a little of the guest weren't counted."], "on HSE06": ["Our DFT code then relaxed the perfect cell and seven of the defect's structures in HSE06, on the same lattice. The perfect cell's atoms hardly moved. The valence-band top and the gap of 3.03 eV are HSE06's by our DFT code for the crystal's own cell, whose atoms were relaxed likewise, but on a k-mesh and with its symmetry kept. That hardly changed the gap.", "At each structure's end our DFT code searched for a lower electronic state, with the net spin free. The atoms were held in that search, so it can miss a state that is lower only once they have moved. For the states that count it found none more than 0.03 eV lower.", "With r²SCAN, VASP also relaxed the states that are stable or nearly so in a larger supercell, of 96 atoms whose images lie 13.4 Å apart, and corrected them likewise. That changed their energies by +0.01 eV at +4, 0.00 eV at +3, −0.05 eV at +2, −0.01 eV at +1, +0.02 eV at 0, −0.01 eV at −1 and −0.09 eV at −2. HSE06 wasn't run in that cell, and its energies at those charges are given the same changes. Any other charge takes the change of the nearest one that was repeated, or of that one's earlier structure where the larger cell chose another.", "As the Fermi level rises through the gap, the defect's charge goes from +4 to +2, then 0, then −1, then −2. (+4/+2) lies 1.01 eV above the valence-band top and 2.02 eV below the conduction-band bottom. It takes more than one electron at once (negative U), and there the charge +3 lies 0.65 eV higher. (+2/0) lies 1.60 eV above the valence-band top and 1.43 eV below the conduction-band bottom. It takes more than one electron at once (negative U), and there the charge +1 lies 0.12 eV higher. (0/−1) lies 2.80 eV above the valence-band top and 0.23 eV below the conduction-band bottom. (−1/−2) lies 2.86 eV above the valence-band top and 0.18 eV below the conduction-band bottom.", "Counting from the valence-band top, the study from r²SCAN's energies, in the same gap, has (+4/+2) at 1.00 eV; (+2/+1) at 1.38 eV; (+1/0) at 1.50 eV; (0/−1) at 2.72 eV; (−1/−2) at 2.83 eV.", "At a charge of +2, it has 3 S at 2.25 to 2.83 Å, 2 Zn at 2.62 to 2.73 Å and 2 Se at 2.69 to 2.87 Å, and one Zn atom has moved 0.7 Å away from it. At a charge of +4, it has 3 S at 2.17 Å and 1 Se at 2.27 Å, and one Zn atom has moved 2.8 Å away from it. At a charge of 0, it has 1 S at 2.06 Å and 2 Zn at 2.31 Å, and one S atom has moved 1.3 Å away from it. At a charge of −1, with one unpaired electron and 42% of the atoms' spin on one Si, it has 1 S at 2.14 Å and 3 Zn at 2.31 to 2.59 Å, and one S atom has moved 1.8 Å away from it. At a charge of −2, it has 1 S at 2.18 Å and 3 Zn at 2.32 Å, and one S atom has moved 2.0 Å away from it.", "The defect's own relaxation in HSE06 gained 0.01 eV at +4, 0.02 eV at +3, 0.03 eV at +2, 0.01 eV at +1, 0.02 eV at 0, 0.01 eV at −1 and 0.01 eV at −2.", "The following capture's numbers are only for information, and aren't settled, since one of its two states isn't counted as stable. At a charge of +1 the defect can capture an electron from the conduction-band bottom, which frees 1.55 eV. The atoms then move, by 3.3 amu^½ Å in mass-weighted distance, and give 0.49 eV to phonons, so the emission peaks at 1.06 eV. Of that relaxation, 0.12 eV is the correction for the cell's size, mostly for the ions' polarisation beyond it. The motion and its forces are only those within the cell. By the forces that set off that motion, the phonons' mean energy is 36 meV, and so the Huang–Rhys factor is 14. That makes the band 0.31 eV wide at half its height in the cold, and 0.40 eV at 300 K. The two states' parabolas cross 0.57 eV up, which is the classical barrier to capture without light. Any error in HSE06's gap passes into these energies. This capture is at the level (+1/0), 1.48 eV above the valence-band top and 1.55 eV below the conduction-band bottom. That isn't among the levels above, since the state at a charge of +1 misses being stable by 0.12 eV where it comes nearest. In that state, with one unpaired electron and 60% of the atoms' spin on one Si, one S and one Zn, it has 1 S at 2.02 Å and 2 Zn at 2.40 to 2.44 Å, and one S atom has moved 1.1 Å away from it.", "That near the conduction-band bottom, and at so high a charge, (−1/−2) may not lie in the gap at all, given the error of the correction for the cell's size.", "The charge −1 is stable by only 0.03 eV, which is within this method's error, so it may not be stable at all. HSE06 often makes so wide a gap too narrow, by a few tenths of an eV or, in the widest, by over 2 eV, so levels may lie further from one edge or both than is given, and one just inside the true gap may be missed."], "on DD-RSH-CAM": ["Our DFT code then relaxed the perfect cell and seven of the defect's structures in DD-RSH-CAM, on the same lattice. The perfect cell's atoms hardly moved. The valence-band top and the gap of 3.71 eV are DD-RSH-CAM's by our DFT code for the crystal's own cell, whose atoms were relaxed likewise, but on a k-mesh and with its symmetry kept. That widened the gap by 0.01 eV. DD-RSH-CAM's share of exact exchange falls from 100% at short range to 18% at long range, which is the inverse of the crystal's electronic permittivity, and is half way between at 0.4 Å.", "At each structure's end our DFT code searched for a lower electronic state, with the net spin free. The atoms were held in that search, so it can miss a state that is lower only once they have moved. For the states that count it found none more than 0.03 eV lower.", "With r²SCAN, VASP also relaxed the states that are stable or nearly so in a larger supercell, of 96 atoms whose images lie 13.4 Å apart, and corrected them likewise. That changed their energies by +0.01 eV at +4, 0.00 eV at +3, −0.05 eV at +2, −0.01 eV at +1, +0.02 eV at 0, −0.01 eV at −1 and −0.09 eV at −2. DD-RSH-CAM wasn't run in that cell, and its energies at those charges are given the same changes. Any other charge takes the change of the nearest one that was repeated, or of that one's earlier structure where the larger cell chose another.", "As the Fermi level rises through the gap, the defect's charge goes from +4 to +2, then 0, then −1, then −2. (+4/+2) lies 1.41 eV above the valence-band top and 2.30 eV below the conduction-band bottom. It takes more than one electron at once (negative U), and there the charge +3 lies 0.64 eV higher. (+2/0) lies 2.11 eV above the valence-band top and 1.60 eV below the conduction-band bottom. It takes more than one electron at once (negative U), and there the charge +1 lies 0.18 eV higher. (0/−1) lies 3.16 eV above the valence-band top and 0.55 eV below the conduction-band bottom. (−1/−2) lies 3.29 eV above the valence-band top and 0.42 eV below the conduction-band bottom.", "Counting from the valence-band top, the study from r²SCAN's energies, in HSE06's gap of 3.0 eV, has (+4/+2) at 1.00 eV; (+2/+1) at 1.38 eV; (+1/0) at 1.50 eV; (0/−1) at 2.72 eV; (−1/−2) at 2.83 eV. That puts (+4/+2) 2.04 eV, (+2/+1) 1.65 eV, (+1/0) 1.53 eV, (0/−1) 0.32 eV and (−1/−2) 0.20 eV below HSE06's conduction-band bottom.", "At a charge of +2, it has 3 S at 2.24 to 2.82 Å, 1 Zn at 2.64 Å and 2 Se at 2.67 to 2.85 Å, and one Zn atom has moved 0.7 Å away from it. At a charge of +4, it has 3 S at 2.13 to 2.16 Å and 1 Se at 2.25 Å, and one Zn atom has moved 2.8 Å away from it. At a charge of 0, it has 1 S at 2.06 Å and 2 Zn at 2.33 Å, and one S atom has moved 1.3 Å away from it. At a charge of −1, with one unpaired electron and 44% of the atoms' spin on one Si, it has 1 S at 2.13 Å and 2 Zn at 2.33 Å, and one S atom has moved 1.8 Å away from it. At a charge of −2, it has 1 S at 2.17 Å and 3 Zn at 2.32 to 2.35 Å, and one S atom has moved 2.0 Å away from it.", "The defect's own relaxation in DD-RSH-CAM gained 0.02 eV at +4, 0.06 eV at +3, 0.07 eV at +2, 0.03 eV at +1, 0.05 eV at 0, 0.03 eV at −1 and 0.04 eV at −2.", "The following capture's numbers are only for information, and aren't settled, since one of its two states isn't counted as stable. At a charge of 0 the defect can capture a hole from the valence-band top, which frees 1.93 eV. The atoms then move, by 3.7 amu^½ Å in mass-weighted distance, and give 0.47 eV to phonons, so the emission peaks at 1.46 eV. Of that relaxation, 0.12 eV is the correction for the cell's size, mostly for the ions' polarisation beyond it. The motion and its forces are only those within the cell. By the forces that set off that motion, the phonons' mean energy is 39 meV, and so the Huang–Rhys factor is 12. That makes the band 0.32 eV wide at half its height in the cold, and 0.40 eV at 300 K. The two states' parabolas cross 1.1 eV up, which is the classical barrier to capture without light. Any error in DD-RSH-CAM's gap passes into these energies. This capture is at the level (+1/0), 1.93 eV above the valence-band top and 1.78 eV below the conduction-band bottom. That isn't among the levels above, since the state at a charge of +1 misses being stable by 0.18 eV where it comes nearest. In that state, with one unpaired electron and 50% of the atoms' spin on one Si and one S, it has 1 S at 2.01 Å and 1 Zn at 2.44 Å, and one S atom has moved 1.1 Å away from it.", "The charge −1 is stable by only 0.06 eV, which is within this method's error, so it may not be stable at all."]}, "run_times": ["HSE06 single point, with a search for lower states, in our DFT code, 2 runs (48 to 49 atoms): 49 to 111 s each on 8 vCPUs (AMD EPYC).", "HSE06 relaxation, with a search for lower states, in our DFT code, 8 runs (48 to 49 atoms): 55 to 680 s each on 8 vCPUs (AMD EPYC, Intel Xeon).", "HSE06 band edges of the host in our DFT code (8 atoms): 5 s on 16 vCPUs (AMD EPYC).", "HSE06 relaxation of the host's own cell in our DFT code (8 atoms): 12 s on 8 vCPUs (AMD EPYC).", "HSE06 band edges of the host in our DFT code (8 atoms): 9 s on 8 vCPUs (AMD EPYC).", "DD-RSH-CAM single point, with a search for lower states, in our DFT code, 2 runs (48 to 49 atoms): 128 to 152 s each on 8 vCPUs (AMD EPYC).", "DD-RSH-CAM relaxation, with a search for lower states, in our DFT code, 8 runs (48 to 49 atoms): 63 to 632 s each on 8 vCPUs (AMD EPYC, Intel Xeon).", "DD-RSH-CAM band edges of the host in our DFT code (8 atoms): 8 s on 16 vCPUs (AMD EPYC).", "DD-RSH-CAM relaxation of the host's own cell in our DFT code (8 atoms): 11 s on 8 vCPUs (AMD EPYC).", "DD-RSH-CAM band edges of the host in our DFT code (8 atoms): 12 s on 8 vCPUs (AMD EPYC).", "HSE06 single point of a reference in our DFT code (2 atoms): 7 s on 8 vCPUs (AMD EPYC).", "r²SCAN single point, with a search for lower states, in our DFT code, 7 runs (48 to 49 atoms): 29 to 92 s each on 8 vCPUs (AMD EPYC, Intel Xeon).", "r²SCAN single point of a reference in our DFT code (2 atoms): 3 s on 8 vCPUs (AMD EPYC).", "G₀W₀ of the host in our DFT code (8 atoms): 8 s on 16 vCPUs (AMD EPYC).", "G₀W₀ of a doped supercell in our DFT code, 4 runs (49 atoms): 59 to 128 s each on 16 vCPUs (AMD EPYC)."]}